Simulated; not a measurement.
{"step": "Ti(NH3)F3* → Ti(NH3)F2* + F*", "face": "TiN(100)", "about": "Part of a network of reactions for the thermal atomic layer deposition of TiN on itself. The slab was cut from the crystal at rev-vdW-DF2's lattice (a = 4.230 Å), and is 6.4 Å thick, with its lowest 50% of atoms held and N and Ti outermost. In rev-vdW-DF2 it had the lowest surface energy of 6 endings with the film's own formula, of 6 low-index faces that aren't polar, each in its smallest cell. In rev-vdW-DF2's tests of this slab with Cl, CO and an adatom, a finer k-mesh than the energies' moved an energy of adsorption by up to 0.03 eV (1.4%), a wider cell (where the site was the same) by 0.010 eV (0.5%), and more held layers by 0.12 eV (6.2%), where the percentages are of those energies' mean size. Its low work function can bring the program's warning of density in the vacuum, but 7.5 Å more vacuum moved the energies of NH₃, NH₂ and Br by under 0.001 eV (0.1% of their binding). Vibrations are taken on a rigid slab, so by the reduced mass the stretch of a bond to one of its N, other than H's, can be a quarter or more too low.", "method": "Plane-wave PAW DFT in our DFT code. rev-vdW-DF2 made the structures and vibrations, from starts that learned potentials proposed, and r²SCAN+rVV10, optB88-vdW and RPBE are single points on those structures. optB88-vdW is close kin to rev-vdW-DF2, so their agreement shows little, and RPBE has no dispersion, so it binds large fragments too weakly. A star marks what is adsorbed. Each fragment is alone in its cell on a clean face, where a film that grows is crowded and rough. Energies are electronic, with no zero-point energy unless they say so. The slab is Ti48N48, with its lowest 48 atoms held, in a cell of 1.07 nm² by 25 Å, with a dipole correction. Its k-mesh is 2×2 shifted for structures and 3×3 for energies, which are extrapolated from a Gaussian smearing of 0.2 eV. Each energy had a search for lower electronic states. rev-vdW-DF2's also tested for a magnet, and the other methods have spin only where it found one. Wavenumbers are with the slab held still, so by the reduced mass the stretch of a bond to one of its atoms is too low, by up to about half where that atom is much the lighter. Reactants and products are each at their lowest found, and apart, from runs that aren't among those timed here. Atoms count as bonded within 1.22 times the sum of their covalent radii plus 0.1 Å, and hollows of different stacking aren't told apart.", "search": "The learned potential PET-MAD began 18 scans and 40 guesses with the bonds half made, and refined the lowest, which it also tried at 24 other places. Another learned potential climbed from 32 copies of the lowest tops. DFT tried 2 of the lowest paths, and a lower one may exist. Moves between sites and conformers are taken to be faster than the step. One calculator jumped between all these structures, which is the likely cause of any warning on its trajectory's energy.", "known_errors": ["Against 15 barriers of small molecules on Ru, Rh, Ir and NiAl, derived from measurements (three are those of functionals that match molecular beams, one of them RPBE), the mean absolute error was 0.41 eV (46% of the mean size) in rev-vdW-DF2, 0.50 (55%) in r²SCAN+rVV10, 0.35 (39%) in optB88-vdW and 0.16 (18%) in RPBE. On average rev-vdW-DF2 put the 7 from the gas 0.56 eV (77%) too low, the 5 splittings on the surface 0.29 eV (31%) too low and the 3 recombinations 0.28 eV (22%) too high. In rev-vdW-DF2, 29 differences between them of over 0.2 eV (0.87 on average) were 58% off, and 86% had the right sign. So rev-vdW-DF2 missed our pass mark (0.2 eV and 25%, with differences under 50% off and 85% right in sign). RPBE met it. Trends between faces are barely tested. No measured case had a halogen, a precursor or a large ligand, or was on Mo or a silicide.", "In all 26 whole reactions that were checked against tabulated enthalpies (of metal halides, carbonyls and RuO₄), all four methods put the way from the gaseous precursor to the film too far uphill, by a mean 1.6 to 1.9 eV a molecule (47% to 57% of the mean size). Their spread doesn't show this error, and how it's shared among the steps is unknown.", "A random 162 steps were searched again on PET-MAD alone, about three times as hard and from another seed. In rev-vdW-DF2 its top was over 0.1 eV lower (about 14% of a typical barrier) in 24, and that much higher in 11. Only 10 of the lower ones were converged saddles that lead to the products, and those were at most 0.5 eV lower.", "As a test of the program alone, VASP made r²SCAN+rVV10 single points on the same structures for 1099 steps of smaller fragments without spin. Its barriers differed from our DFT code's by a mean 0.004 eV (0.6% of their mean size), and by at most 0.03."], "outcome": "The top is a saddle that was converged on DFT's forces, with a negative curvature along its mode. DFT relaxations from its two sides gave the structures before and after it. Those could stop at 0.05 eV/Å, so either may be a shelf and no true minimum.", "top_above_the_reactants_eV": {"rev-vdW-DF2": 1.09, "r²SCAN+rVV10": 1.15, "optB88-vdW": 1.1, "RPBE": 0.96, "range": "0.19 eV, 18% of their mean size (0.06 eV without RPBE)"}, "reaction_energy_eV": {"rev-vdW-DF2": 0.72, "r²SCAN+rVV10": 0.63, "optB88-vdW": 0.68, "RPBE": 0.45, "range": "0.27 eV, 44% of their mean size (0.09 eV without RPBE)", "signs": "agree"}, "rates": {"about": "By transition-state theory, at kT/h over the highest in free energy of the top and the two sides, with no tunnelling, diffusion or count of equivalent paths. Where two fragments meet, a constant is per site, and is to be multiplied by both coverages. The adsorbate's atoms vibrate harmonically on a rigid slab, with imaginary modes and those under 50 cm⁻¹ raised to that, which understates the entropy of what is loosely bound.", "°C": [200, 300, 400], "forward": {"rev-vdW-DF2_zero_point_change_to_the_top_eV": 0.0, "rev-vdW-DF2_prefactor_over_the_top_at_300_°C_per_s": "2.1e+12", "log10_rate_constant_per_s": {"rev-vdW-DF2": [0.7, 2.8, 4.2], "r²SCAN+rVV10": [0.1, 2.2, 3.7], "optB88-vdW": [0.7, 2.7, 4.1], "RPBE": [2.2, 3.9, 5.2], "range": [2.1, 1.7, 1.5], "range_without_RPBE": [0.6, 0.6, 0.5]}}, "backward": {"rev-vdW-DF2_zero_point_change_to_the_top_eV": 0.01, "rev-vdW-DF2_prefactor_over_the_top_at_300_°C_per_s": "6.9e+11", "log10_rate_constant_per_s": {"rev-vdW-DF2": [7.8, 8.5, 8.9], "r²SCAN+rVV10": [6.2, 7.2, 7.9], "optB88-vdW": [7.3, 8.1, 8.6], "RPBE": [6.4, 7.3, 8.0], "range": [1.6, 1.3, 1.0], "range_without_RPBE": [1.6, 1.3, 1.0]}}}, "in_rev-vdW-DF2": {"apart": {"Ti(NH3)F3*": "Ti to 1 N and 4 Ti; F to 1 Ti (×3)", "Ti(NH3)F2*": "Ti to 1 N and 4 Ti; F to 1 Ti (×2)", "F*": "F to 1 Ti"}, "along_the_path": {"before": {"eV_against_the_top_on_the_structures_mesh": -1.1, "parting_Ti1–F3_Å": 1.94, "bonded": "Ti to 1 N and 4 Ti; F to 1 Ti (×3)"}, "top": {"eV_against_the_top_on_the_structures_mesh": 0.0, "parting_Ti1–F3_Å": 3.06, "bonded": "Ti to 2 N and 2 Ti; F to 1 Ti (×3)"}, "after": {"eV_against_the_top_on_the_structures_mesh": -0.03, "parting_Ti1–F3_Å": 3.32, "bonded": "Ti to 2 N and 2 Ti; F to 1 Ti (×3)"}}, "at_the_top": {"bonds_to_the_slab_Å": {"Ti1–N(s)": [1.95, 2.56], "Ti1–Ti(s)": [2.57, 2.61], "F2–Ti(s)": [2.2], "F3–Ti(s)": [1.94], "F4–Ti(s)": [2.22]}, "own_bonds_Å": {"Ti1–F2": 1.9, "Ti1–F4": 1.89, "Ti1–N5": 2.2, "N5–H6": 1.02, "N5–H7": 1.02, "N5–H8": 1.04}, "bader_charge_e": -0.36, "bader_charges_e": {"Ti1": 1.78, "F2": -0.73, "F3": -0.76, "F4": -0.74, "N5": -1.13, "H6": 0.37, "H7": 0.37, "H8": 0.47}, "work_function_eV": {"clean": 3.17, "with_it": 2.82}, "d_band_centre_of_the_bonded_atoms_when_clean_eV": 0.79, "largest_move_of_a_slab_atom_Å": 0.24, "wavenumbers_cm-1": "48i 57 98 131 134 153 157 220 232 235 275 285 378 422 504 547 599 666 1167 1574 1613 3083 3394 3461", "structure_Å": "Ti1 0.00 0.00 1.81; F2 1.48 1.15 2.10; F3 -1.24 2.79 2.00; F4 -0.47 -1.81 2.11; N5 -1.17 0.66 3.55; H6 -2.01 0.12 3.77; H7 -0.63 0.76 4.42; H8 -1.43 1.61 3.22; Ti(s) 1.37 1.13 -0.10; Ti(s) -0.46 -1.65 -0.11; N(s) -0.78 0.54 0.11; N(s) 1.61 -1.03 0.11; Ti(s) -1.26 2.77 0.06"}}, "run_times": ["a search for a fragment's poses with the learned potential PET-MAD (104 atoms): 821 s on 16 vCPUs (Intel Xeon).", "a search for a step's saddles with the learned potential PET-MAD (104 atoms): 992 s on 16 vCPUs (AMD EPYC).", "rev-vdW-DF2 search for a saddle and its ends in our DFT code, with the learned potential PET-MAD choosing the steps (104 atoms): 524 s on 16 vCPUs (AMD EPYC).", "rev-vdW-DF2 relaxation of a slab in our DFT code (96 atoms): 72 s on 16 vCPUs (Intel Xeon).", "rev-vdW-DF2 single point on a slab in our DFT code, with a search for lower electronic states, 3 runs (96 to 104 atoms): 53 to 376 s each on 16 vCPUs (AMD EPYC, Intel Xeon).", "r²SCAN+rVV10 single point on a slab in our DFT code, with a search for lower electronic states, 2 runs (96 to 104 atoms): 141 to 332 s each on 16 vCPUs (AMD EPYC, Intel Xeon).", "optB88-vdW single point on a slab in our DFT code, with a search for lower electronic states, 2 runs (96 to 104 atoms): 53 to 113 s each on 16 vCPUs (AMD EPYC, Intel Xeon).", "RPBE single point on a slab in our DFT code, with a search for lower electronic states, 2 runs (96 to 104 atoms): 125 to 164 s each on 16 vCPUs (Intel Xeon).", "searches for saddles and their ends with a learned potential, and not DFT (104 atoms): 31 s on one shared H100.", "rev-vdW-DF2 force constants of an adsorbate by finite differences in our DFT code, 2 runs (104 atoms): 370 to 539 s each on 16 vCPUs (AMD EPYC, Intel Xeon)."]}